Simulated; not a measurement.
{"formula": "Ag2FeI4", "space_group": "I-42m", "property": "band gap", "method": {"name": "HSE06, without phonons or spin–orbit coupling, but for the values that name the coupling", "program": "dft", "known_error": "In our tests on 44 magnetic insulators of 3d metals, HSE06 missed the measured gap, mostly an edge of absorption, by 0.7 eV on average, and was usually too wide."}, "notes": ["Whether the gap is direct is judged in the zone of the magnetic cell, which is twice as large as the crystal's primitive cell and folds its bands.", "Excitations within a partly filled d shell can absorb light far below this gap.", "That is with the moments along c, and is only an estimate, since a magnet's band edges may be other states in the two methods.", "The remaining notes are on the crystal's structure and ground state.", "r²SCAN+U+rVV10 can choose the wrong magnetic order, or give one to a crystal that really has none."], "values": {"band_gap_eV": 2.86, "gap_type": "indirect", "least_direct_gap_eV": 2.92, "band_gap_with_spin_orbit_eV": 2.68, "sizes_of_the_largest_moments_within_atomic_spheres_μB": {"Fe": 3.6}}, "structure": {"cell": {"a": 6.346, "c": 12.406}, "sites": [["Ag", "4d", 0, 0.5, 0.25], ["Fe", "2a", 0, 0, 0], ["I", "8i", 0.2527, 0.2527, 0.1128]], "relaxed_in": "r²SCAN+U+rVV10 (U = 2.5 eV on Fe)", "starting_structure": "a calculated one, made by putting other elements into a structure from the Materials Project or the Crystallography Open Database and relaxing it with the learned potential PET-OMat"}, "ground_state": {"method": "r²SCAN+U+rVV10", "program": "dft", "energy_above_hull_meV_per_atom": 30, "band_gap_eV": 2.12, "band_gap_with_spin_orbit_eV": 1.94, "magnetic_order": "antiferromagnetic"}, "notes_on_the_results": {"notes": ["The gap with spin–orbit coupling is HSE06's, less the 0.18 eV that the coupling takes from the gap in r²SCAN+U+rVV10 on this structure."]}, "run_times": {"this_property": ["HSE06 single point with band energies (14 atoms, 25 k-points, bands at 8 k-points, spin-polarised): 89 s on 16 vCPUs (AMD EPYC)."]}}